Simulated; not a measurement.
{"material": "amorphous SiO₂/largely crystalline HfO₂ with an oxide layer of 75% Ce and 25% Sr", "family": "dipole layers between amorphous silica and largely crystalline hafnia", "design": {"dopant": "Sr", "codopant": "Ce", "share": 75}, "added_cations_1e14_per_cm2": {"Ce": 5.44, "Sr": 1.81}, "method": "Learned potentials made this structure. NEP89 quenched the two films, and PET-MAD relaxed them, and then, with every mass set to 25 u, melted the middle of the stack at 5000 K, held it at 3200 K for 4.5 ps, cooled it to 1400 K in 9 ps and then to 100 K, and relaxed it. r²SCAN at 500 eV (PAW, Γ point, dipole correction) then relaxed it for up to 12 steps, towards 0.12 eV/Å. Atoms tagged 0 stayed where the potentials put them, and those tagged 2 moved as one body. The undoped stacks' and crystalline oxides' values were calculated beforehand in the DFT code, with the same PAW files. A threshold shift is the vacuum step of a blank, which is the same stack with a layer of HfO₂, less this stack's.", "check_against_measurements": "This method missed its check: for six elements, differences between mean shifts were 0.32 V off, where 0.25 was allowed and predicting no change gives 0.44. That supports a large change's direction, and not its size. The other quantities are unchecked. No measured shift was compared for Ce. Measured with Sr alone, in other stacks: the most negative of five caps of unknown dose (Kirsch et al., Applied Physics Letters, 2008), whose shifts were 0.25 to 0.6 V in size (Sivasubramani et al., VLSI Symposium 2007).", "limits": "There is no silicon channel, gate metal or fixed charge, and the layer was put at the interface by hand. The potentials have no explicit long-range electrostatics. PET-MAD's energies favour large dipoles more than r²SCAN's do, so it probably exaggerates differences between layers. The slab's free faces can set its gap. The melt's height is fixed by an assumed volume for each oxide, which the added thickness mostly repeats.", "note": "This is one small glass. Its step scatters from glass to glass by 0.6 to 1.2 V, depending on the layer, so only the mean of many is a prediction. A state's shares are as the DFT code divides it among the atoms, and another division would give other shares.", "zero_of_the_shifts": "The blank only adds HfO₂ to HfO₂, which should shift nothing, yet its vacuum step lies 0.26 ± 0.05 V from that of the stack with no layer, for an unknown cause. So the zero of these shifts is unsure by about that much, and those from the blank were mostly more negative than the measured ones.", "threshold_shift_of_all_cells_V": {"mean": -0.599, "standard_error": 0.063, "cells": 122, "mean_from_the_stack_with_no_layer": -0.347}, "r2SCAN": {"vacuum_step_hafnia_less_silica_eV": -1.092, "slab_gap_eV": 1.531, "highest_filled_state_shares": {"Si": 0.0, "O": 0.92, "Hf": 0.03, "Ce": 0.04, "Sr": 0.0}, "lowest_empty_state_shares": {"Si": 0.0, "O": 0.03, "Hf": 0.0, "Ce": 0.97, "Sr": 0.0}, "threshold_shift_V": -0.417, "largest_force_left_eV_per_angstrom": 0.084, "dopants": {"Ce": {"effective_coordination_number": 4.69, "oxygen_bond_angstrom": 2.212, "share_of_its_oxygens_on_Si": 0.56, "share_of_its_oxygens_on_Hf": 0.41}, "Sr": {"effective_coordination_number": 5.22, "oxygen_bond_angstrom": 2.558, "share_of_its_oxygens_on_Si": 0.64, "share_of_its_oxygens_on_Hf": 0.45}}, "Si_O_Si_bridges": 39, "oxygens_on_one_Si": 18, "O_O_bonds": 0}, "structure_from_the_learned_potentials": {"cell_angstrom": [10.5, 10.5, 30.0], "elements": "Si O O O O O O Si O Si O O Si O Si Si O O O O O O O Si O Si Si Si O Si O O Si O Si O O O Si Si O O O O O O Si Si O O O O O O Si Si O O O O O Si Si O O O O Si O Si O Si O Hf Hf O Hf Hf Hf O O Hf Hf O O Hf Hf O Hf O O O O O O O Hf O Hf Hf O O O Hf O O O O O O Hf O O Hf O O O Hf O O O Hf O O O Hf O Hf O O O O O O O Hf Hf O Hf Hf O O O O O O Ce O O Ce Sr O O O O Ce O O O O O Ce Ce O Sr Ce", "tags": "0001010101010001011001101010100111000001011010011110001100101100101111101222212122212212112121222111122122112211111112222221122111212121122121111111111111111111111111", "positions_angstrom": [[4.192, 7.309, 6.578], [10.113, 2.678, 7.254], [5.676, 0.878, 5.456], [2.357, 2.304, 11.452], [7.445, 2.252, 6.962], [2.754, 2.067, 14.042], [2.158, 2.069, 6.733], [5.79, 9.795, 11.399], [2.629, 6.923, 6.351], [0.11, 0.314, 11.576], [1.363, 6.406, 8.679], [2.358, 6.589, 11.112], [7.486, 5.762, 8.913], [6.693, 7.176, 8.8], [5.198, 10.013, 6.276], [8.082, 0.37, 10.026], [8.448, 8.192, 6.712], [7.791, 5.264, 10.376], [0.889, 3.806, 13.248], [10.499, 6.681, 6.311], [5.989, 3.708, 5.589], [2.68, 1.792, 18.852], [10.234, 7.3, 10.603], [3.377, 1.341, 7.529], [4.616, 10.458, 12.31], [1.363, 6.176, 7.051], [8.715, 1.969, 16.843], [5.959, 2.256, 6.339], [2.753, 6.063, 15.55], [1.162, 3.162, 7.415], [6.44, 9.789, 7.297], [6.32, 3.525, 11.638], [0.972, 6.323, 10.26], [6.545, 0.454, 10.506], [8.837, 1.728, 7.559], [5.156, 6.067, 6.219], [8.263, 9.516, 9.115], [6.666, 4.734, 7.959], [5.213, 7.354, 9.416], [10.342, 4.732, 12.371], [4.788, 8.552, 5.672], [0.577, 1.039, 10.202], [4.758, 6.029, 10.211], [4.737, 2.256, 7.439], [2.957, 8.776, 15.269], [1.644, 3.34, 8.97], [6.424, 5.077, 6.365], [5.724, 6.025, 13.658], [1.287, 3.04, 16.865], [5.844, 7.118, 14.837], [5.347, 4.564, 14.24], [8.926, 6.031, 8.229], [8.643, 1.626, 9.167], [3.774, 10.405, 6.945], [1.622, 2.368, 12.949], [7.491, 4.584, 11.801], [4.245, 7.67, 8.176], [7.83, 5.786, 5.864], [5.213, 8.649, 10.392], [1.404, 4.589, 6.728], [3.713, 4.373, 12.022], [2.649, 7.497, 16.277], [8.938, 6.659, 6.719], [8.978, 0.225, 6.947], [0.367, 1.32, 12.839], [2.813, 1.052, 9.026], [4.139, 10.287, 17.558], [1.863, 1.999, 9.931], [8.949, 0.229, 11.42], [3.765, 5.88, 11.511], [7.101, 5.877, 12.759], [8.029, 9.513, 7.505], [7.808, 9.744, 20.916], [9.598, 1.638, 24.117], [4.35, 9.472, 23.016], [0.851, 8.033, 24.54], [6.098, 1.636, 24.117], [9.655, 5.943, 20.344], [9.598, 6.888, 24.116], [6.777, 1.943, 13.7], [2.6, 8.355, 22.723], [7.847, 9.474, 23.019], [2.599, 6.884, 24.113], [4.5, 9.73, 20.807], [0.845, 5.592, 24.482], [0.849, 4.221, 23.014], [6.067, 5.92, 20.385], [7.844, 5.594, 24.489], [2.555, 0.389, 20.41], [0.732, 9.741, 20.875], [7.85, 2.786, 24.543], [5.553, 0.037, 15.202], [6.099, 3.107, 22.728], [1.192, 7.595, 17.016], [7.85, 8.036, 24.544], [4.348, 8.033, 24.542], [7.847, 4.224, 23.017], [0.857, 4.56, 20.876], [7.868, 8.445, 19.311], [6.13, 0.638, 20.48], [6.234, 7.328, 18.797], [2.599, 3.104, 22.722], [4.346, 2.783, 24.542], [4.519, 8.64, 18.889], [7.844, 0.345, 24.492], [9.587, 0.385, 22.532], [7.926, 1.806, 20.58], [5.99, 4.527, 18.878], [0.851, 2.783, 24.541], [2.594, 0.38, 22.531], [2.632, 5.799, 20.442], [4.461, 2.484, 17.016], [4.381, 4.462, 20.904], [5.726, 0.87, 17.098], [2.561, 9.174, 19.296], [1.031, 6.976, 20.053], [7.861, 7.028, 20.749], [0.849, 9.471, 23.015], [9.597, 8.359, 22.728], [6.094, 0.384, 22.532], [0.845, 0.342, 24.484], [4.348, 4.222, 23.015], [2.595, 5.63, 22.53], [9.502, 4.544, 18.914], [4.34, 1.718, 20.687], [6.099, 6.885, 24.116], [6.093, 5.633, 22.53], [4.335, 3.095, 19.21], [0.774, 1.7, 20.484], [9.38, 1.914, 18.392], [4.349, 0.342, 24.487], [9.143, 9.248, 14.057], [6.1, 8.358, 22.728], [9.433, 7.291, 18.76], [9.586, 5.634, 22.531], [7.775, 3.342, 19.152], [9.587, 0.589, 20.395], [9.598, 3.109, 22.728], [2.599, 1.635, 24.114], [0.667, 8.607, 18.685], [4.348, 5.591, 24.486], [10.183, 6.086, 13.243], [7.773, 4.539, 20.844], [4.237, 7.003, 20.296], [9.567, 1.969, 15.482], [7.743, 3.255, 17.071], [9.314, 8.05, 12.376], [0.445, 4.88, 10.872], [0.554, 9.349, 11.953], [8.192, 0.632, 14.18], [4.938, 5.288, 16.604], [8.903, 3.957, 12.318], [4.532, 6.736, 12.714], [2.833, 4.553, 18.848], [6.311, 9.906, 18.772], [4.759, 8.991, 14.104], [7.738, 0.662, 16.578], [6.118, 1.973, 18.889], [9.45, 9.769, 18.886], [1.157, 10.396, 17.421], [3.847, 7.458, 17.404], [0.874, 3.223, 18.912], [4.859, 2.737, 12.955], [6.806, 9.139, 12.507], [0.649, 5.057, 15.518], [2.417, 1.108, 16.568]]}, "structure_after_r2SCAN": {"cell_angstrom": [10.5, 10.5, 30.0], "elements": "Si O O O O O O Si O Si O O Si O Si Si O O O O O O O Si O Si Si Si O Si O O Si O Si O O O Si Si O O O O O O Si Si O O O O O O Si Si O O O O O Si Si O O O O Si O Si O Si O Hf Hf O Hf Hf Hf O O Hf Hf O O Hf Hf O Hf O O O O O O O Hf O Hf Hf O O O Hf O O O O O O Hf O O Hf O O O Hf O O O Hf O O O Hf O Hf O O O O O O O Hf Hf O Hf Hf O O O O O O Ce O O Ce Sr O O O O Ce O O O O O Ce Ce O Sr Ce", "tags": "0001010101010001011001101010100111000001011010011110001100101100101111101222212122212212112121222111122122112211111112222221122111212121122121111111111111111111111111", "positions_angstrom": [[4.192, 7.309, 6.578], [10.113, 2.678, 7.254], [5.676, 0.878, 5.456], [2.359, 2.31, 11.433], [7.445, 2.252, 6.962], [2.738, 2.061, 14.006], [2.158, 2.069, 6.733], [5.791, 9.793, 11.384], [2.629, 6.923, 6.351], [0.096, 0.329, 11.577], [1.363, 6.406, 8.679], [2.344, 6.619, 11.108], [7.486, 5.762, 8.913], [6.693, 7.176, 8.8], [5.198, 10.013, 6.276], [8.08, 0.37, 10.02], [8.448, 8.192, 6.712], [7.807, 5.292, 10.38], [0.894, 3.832, 13.218], [10.499, 6.681, 6.311], [5.989, 3.708, 5.589], [2.658, 1.944, 18.685], [10.23, 7.331, 10.576], [3.377, 1.341, 7.529], [4.63, 10.452, 12.311], [1.363, 6.176, 7.051], [8.737, 2.074, 16.734], [5.959, 2.256, 6.339], [2.642, 6.197, 15.383], [1.162, 3.162, 7.415], [6.44, 9.789, 7.297], [6.342, 3.495, 11.585], [0.963, 6.346, 10.25], [6.539, 0.457, 10.495], [8.837, 1.728, 7.559], [5.156, 6.067, 6.219], [8.263, 9.516, 9.115], [6.666, 4.734, 7.959], [5.213, 7.354, 9.416], [10.336, 4.73, 12.335], [4.788, 8.552, 5.672], [0.57, 1.035, 10.194], [4.746, 6.025, 10.191], [4.737, 2.256, 7.439], [2.871, 8.885, 15.119], [1.644, 3.34, 8.97], [6.424, 5.077, 6.365], [5.713, 6.0, 13.618], [1.214, 3.18, 16.699], [5.834, 7.091, 14.799], [5.289, 4.556, 14.186], [8.926, 6.031, 8.229], [8.643, 1.626, 9.167], [3.774, 10.405, 6.945], [1.611, 2.392, 12.917], [7.5, 4.559, 11.775], [4.245, 7.67, 8.176], [7.83, 5.786, 5.864], [5.2, 8.647, 10.394], [1.404, 4.589, 6.728], [3.682, 4.386, 11.979], [2.552, 7.617, 16.139], [8.938, 6.659, 6.719], [8.978, 0.225, 6.947], [0.369, 1.343, 12.817], [2.813, 1.052, 9.026], [4.068, 10.379, 17.31], [1.853, 1.995, 9.92], [8.941, 0.228, 11.416], [3.745, 5.891, 11.48], [7.094, 5.829, 12.752], [8.029, 9.513, 7.505], [7.744, 9.917, 20.743], [9.545, 1.818, 23.944], [4.298, 9.651, 22.843], [0.799, 8.212, 24.367], [6.046, 1.816, 23.944], [9.607, 6.108, 20.179], [9.545, 7.067, 23.943], [6.635, 1.929, 13.747], [2.547, 8.534, 22.55], [7.795, 9.654, 22.846], [2.547, 7.064, 23.94], [4.445, 9.896, 20.628], [0.793, 5.771, 24.309], [0.796, 4.4, 22.841], [6.016, 6.077, 20.211], [7.791, 5.774, 24.316], [2.496, 0.551, 20.238], [0.67, 9.893, 20.68], [7.797, 2.966, 24.37], [5.809, -0.159, 15.17], [6.047, 3.286, 22.555], [1.103, 7.724, 16.873], [7.798, 8.215, 24.37], [4.296, 8.212, 24.369], [7.795, 4.404, 22.844], [0.815, 4.726, 20.703], [7.804, 8.596, 19.152], [6.081, 0.795, 20.315], [6.17, 7.476, 18.643], [2.546, 3.284, 22.549], [4.294, 2.963, 24.368], [4.447, 8.778, 18.722], [7.792, 0.524, 24.319], [9.534, 0.565, 22.359], [7.87, 1.983, 20.404], [5.937, 4.668, 18.7], [0.799, 2.962, 24.368], [2.542, 0.56, 22.358], [2.578, 5.962, 20.274], [4.422, 2.55, 16.772], [4.334, 4.62, 20.727], [5.681, 0.949, 16.962], [2.511, 9.331, 19.126], [0.985, 7.132, 19.883], [7.806, 7.196, 20.591], [0.797, 9.65, 22.842], [9.545, 8.538, 22.555], [6.042, 0.563, 22.358], [0.793, 0.521, 24.311], [4.296, 4.401, 22.842], [2.543, 5.81, 22.357], [9.467, 4.706, 18.754], [4.297, 1.888, 20.545], [6.047, 7.064, 23.943], [6.04, 5.813, 22.357], [4.292, 3.244, 19.078], [0.743, 1.856, 20.332], [9.385, 2.059, 18.283], [4.297, 0.521, 24.314], [9.086, 9.184, 14.073], [6.047, 8.537, 22.555], [9.376, 7.451, 18.605], [9.534, 5.814, 22.358], [7.729, 3.505, 18.979], [9.535, 0.76, 20.225], [9.546, 3.288, 22.555], [2.546, 1.815, 23.941], [0.593, 8.792, 18.537], [4.296, 5.77, 24.313], [10.144, 6.091, 13.189], [7.719, 4.711, 20.658], [4.175, 7.16, 20.127], [9.531, 1.909, 15.347], [7.829, 3.412, 16.897], [9.302, 8.067, 12.355], [0.436, 4.899, 10.841], [0.536, 9.369, 11.974], [8.047, 0.536, 14.242], [4.736, 5.331, 16.483], [8.914, 3.932, 12.278], [4.535, 6.734, 12.68], [2.802, 4.714, 18.665], [6.221, 10.052, 18.611], [4.736, 8.946, 14.072], [7.718, 0.79, 16.585], [6.056, 2.124, 18.707], [9.365, 9.93, 18.731], [1.057, 10.549, 17.326], [3.763, 7.572, 17.244], [0.837, 3.386, 18.77], [4.841, 2.736, 12.887], [6.814, 9.123, 12.471], [0.51, 5.234, 15.467], [2.342, 1.246, 16.416]]}, "run_times": ["melt and quench of 2 cells with the learned potential PET-MAD, 64 runs (166 atoms): 2,033 to 5,588 s each on 4 vCPUs (AMD EPYC, Intel Xeon).", "r²SCAN relaxation, 128 runs (166 atoms): 487 to 14,001 s each on 16 vCPUs (AMD EPYC, Intel Xeon).", "HSE06 single point, 4 runs (166 atoms): 531 to 1,068 s each on 16 vCPUs (AMD EPYC, Intel Xeon)."]}